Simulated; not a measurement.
{"formula": "Na2ThGeSe4", "space_group": "P2/m", "property": "electric field gradients and quadrupole couplings", "method": {"name": "r²SCAN+rVV10", "program": "dft", "known_error": "In our tests on 74 crystals, 83 quadrupole couplings of various elements lay typically 10% from the measured ones, and within 25% four times in five, though small ones can be far off."}, "notes": ["The gradients are for atoms at rest. Vzz is the tensor's principal value of largest size. A coupling is the size of eQVzz/h, for the isotope's tabulated quadrupole moment Q (Stone, IAEA, INDC(NDS)-0833, 2021). A site's number counts its element's sites in the structure's order.", "Spin–orbit coupling is left out, which can move the gradients at and beside Th. In our tests it moved some heavy elements' by next to nothing, and Bi's in Bi₂Se₃ by over half.", "We haven't compared a gradient at Th with measurement, so the known error doesn't cover it.", "The remaining notes are on the crystal's structure and ground state.", "The gap in r²SCAN+rVV10 is typically 20 to 30% too narrow, by our tests."], "caution": "Some of these results are doubtful; see the notes after them.", "values": {"sites": {"Na1": {"Vzz_1e21_V_per_m2": -0.132, "asymmetry": 0.98, "isotope": "23Na", "quadrupole_coupling_size_MHz": 0.333, "highest_NQR_line_MHz": 0.191}, "Na2": {"Vzz_1e21_V_per_m2": -0.25, "asymmetry": 0.11, "Vzz_axis": "towards a neighbouring Se", "isotope": "23Na", "quadrupole_coupling_size_MHz": 0.617, "highest_NQR_line_MHz": 0.309}, "Th": {"Vzz_1e21_V_per_m2": -13.5, "asymmetry": 0.9, "isotope": "229Th", "quadrupole_coupling_size_MHz": 1018, "highest_NQR_line_MHz": 273}, "Ge": {"Vzz_1e21_V_per_m2": 1.99, "asymmetry": 0.02, "isotope": "73Ge", "quadrupole_coupling_size_MHz": 9.41, "highest_NQR_line_MHz": 1.57}, "Se1": {"Vzz_1e21_V_per_m2": 8.65, "asymmetry": 0.09}, "Se2": {"Vzz_1e21_V_per_m2": -12.5, "asymmetry": 0.2}}}, "structure": {"cell": {"a": 7.205, "b": 4.203, "c": 7.196, "beta": 109.15}, "sites": [["Na", "1a", 0, 0, 0], ["Na", "1e", 0.5, 0.5, 0], ["Th", "1f", 0, 0.5, 0.5], ["Ge", "1g", 0.5, 0, 0.5], ["Se", "2m", 0.2498, 0, 0.7358], ["Se", "2n", 0.2587, 0.5, 0.2704]], "relaxed_in": "r²SCAN+rVV10", "starting_structure": "a calculated one from the Alexandria database"}, "ground_state": {"method": "r²SCAN+rVV10", "program": "dft", "energy_above_hull_meV_per_atom": 56, "magnetic_order": "none"}, "notes_on_the_results": {"notes": ["Where the asymmetry is near 1, Vzz's sign and axis say little."]}, "run_times": {"this_property": ["r²SCAN+rVV10 single point with electric field gradients (8 atoms, 200 k-points): 38 s on 4 vCPUs (Intel Xeon)."]}}